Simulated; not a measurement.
{"formula": "Sn2Te3", "space_group": "P-1", "property": "effective masses", "method": {"name": "r²SCAN+rVV10 without spin–orbit coupling or phonons, as the bare bands' conductivity masses, averaged over each edge's carriers at 300 K", "program": "The DFT code and BoltzTraP2 26.3.1", "known_error": "Our tests don't cover masses that fail their checks, or that are from a gap under 0.1 eV."}, "caution": "Some of these results are doubtful; see the notes after them.", "values": {"electron_mass_mₑ": null, "hole_mass_mₑ": null}, "structure": {"cell": {"a": 6.536, "b": 6.545, "c": 9.506, "alpha": 106.15, "beta": 92.22, "gamma": 117.97}, "sites": [["Sn", "2i", 0.0156, 0.2042, 0.3588], ["Sn", "2i", 0.2259, 0.7022, 0.1549], ["Te", "2i", 0.1669, 0.3176, 0.6986], ["Te", "2i", 0.2327, 0.0517, 0.0086], ["Te", "2i", 0.4536, 0.8499, 0.5877]], "relaxed_in": "r²SCAN+rVV10", "starting_structure": "a calculated one from the Alexandria database"}, "ground_state": {"method": "r²SCAN+rVV10", "program": "dft", "energy_above_hull_meV_per_atom": 91, "magnetic_order": "none"}, "notes_on_the_results": {"notes": ["Carrier masses, by BoltzTraP2 on the DFT code's bands in r²SCAN+rVV10 without spin–orbit coupling, whose gap is 0.09 eV. They are averaged over the carriers in all of a band edge's valleys at 300 K, with one relaxation time. Below, k is in the reciprocal axes of the conventional cell. The figures in these notes are only a guide, and aren't given as values.", "Electrons, whose edge lies at the zone-boundary point k = (0.5, −0.5, 0): 0.16 mₑ at 8° from a, 0.66 at 24° from [011] and 2.21 at 13° from [01−1], with a harmonic mean of 0.37. Within the layers the mass runs from 0.17 mₑ at 6° from a to 1.17 at 8° from c, with a harmonic mean of 0.29. Their density-of-states mass, with all bands and valleys, is 0.56 mₑ. At the edge's own wavevector, the next band lies 1.06 eV higher. Among the states within 0.1 eV of the edge, that vertical distance falls to about 0.79 eV.", "Holes, whose edge lies at a point near k = (−0.16, 0.12, 0.46): 0.25 mₑ at 20° from the normal to the ac plane, 0.41 at 8° from c and 0.90 at 20° from a, with a harmonic mean of 0.40. Within the layers the mass runs from 0.40 mₑ along c to 0.71 at 3° from a, with a harmonic mean of 0.51. Their density-of-states mass, with all bands and valleys, is 0.71 mₑ. At the edge's own wavevector, the next band lies 0.67 eV lower. Among the states within 0.1 eV of the edge, that vertical distance falls to about 0.35 eV.", "With a gap under 0.1 eV the masses are unsure, since a slight error in the levels could close it, or change a light mass greatly.", "The remaining notes are on the crystal's structure and ground state.", "The crystal's relaxation began in space group P1 with 10 atoms in the primitive cell, and ended within 0.03 Å of the higher symmetry of space group P-1.", "Another structure of this formula, one from Alexandria in space group R-3m, lies 91 meV per atom below the crystal.", "In r²SCAN+rVV10, a gap as narrow as this crystal's is often half the real one, or less."]}, "run_times": {"this_property": ["r²SCAN+rVV10 single point with band energies, 5 runs (10 atoms, 80 k-points): from 11 s (bands at 85 k-points) to 59 s (bands at 320 k-points) on 16 vCPUs, summing to 3.0 min.", "BoltzTraP2, band interpolation and Boltzmann transport (10 atoms, 3 bands, 576 irreducible k-points): 5 s on 4 vCPUs (AMD EPYC).", "Together these used 49 vCPU-minutes."]}}